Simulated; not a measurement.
{"series": "Ions by the loss of Et from SnEt₄₋ₙClₙ, in the gas", "what_changes": "the number of Et ligands that Cl replaces, n", "about": "These values are gathered from the members' own records, and the series may have further members that aren't given here. A pair of members is compared in the methods that have both. The methods disagree on it if two put it in opposite orders, each by more than any stated margin, and it's otherwise too close to tell if one is within that margin. Signs are counted likewise. A percentage is null where the mean size is within the margin. Agreement between methods doesn't show that they're right.", "quantities": [{"quantity": "the threshold at 0 K of dissociative attachment, with the electron on what is lost, in eV", "methods_and_checks": ["A threshold is the least energy that an electron has to bring for the parts at rest, with no barrier or resonance calculated, and a negative one means that the step gives out energy. Single points in PySCF, in a triple-zeta basis with diffuse functions (quadruple zeta for CCSD(T)), on ωB97X-D3(BJ) structures, with a shared spin–orbit shift and, unless the value is vertical, zero-point energy. A member may never have been made. Each ion has the lowest form that any start reached. Other isomers weren't searched for, and may lie lower. Thresholds of attachment aren't checked against measurements."], "members": [{"member": "e⁻ + SnEt4 → SnEt3 + C2H5⁻", "ωB97M-V": 3.01, "PBE0-D3(BJ)": 3.03, "r²SCAN-D4": 2.87, "B2GP-PLYP-D3(BJ)": 3.07, "CCSD(T)": 3.04}, {"member": "e⁻ + SnEt3Cl → SnEt2Cl + C2H5⁻", "ωB97M-V": 2.99, "PBE0-D3(BJ)": 3.0, "r²SCAN-D4": 2.84, "B2GP-PLYP-D3(BJ)": 3.05}, {"member": "e⁻ + SnEt2Cl2 → SnEtCl2 + C2H5⁻", "ωB97M-V": 2.95, "PBE0-D3(BJ)": 2.95, "r²SCAN-D4": 2.79, "B2GP-PLYP-D3(BJ)": 3.0, "CCSD(T)": 3.01}, {"member": "e⁻ + SnEtCl3 → SnCl3 + C2H5⁻", "ωB97M-V": 3.02, "PBE0-D3(BJ)": 3.04, "r²SCAN-D4": 2.89, "B2GP-PLYP-D3(BJ)": 3.1, "CCSD(T)": 3.08}], "agreement": {"margin": 0.05, "all methods": {"on_each_member's_sign": {"agree": 4, "disagree": 0}, "on_each_pair's_order": {"agree": 1, "disagree": 0, "too_close_to_tell": 5}}, "PBE0-D3(BJ) against ωB97M-V": {"on_each_member's_sign": {"agree": 4, "disagree": 0}, "on_each_pair's_order": {"agree": 2, "disagree": 0, "too_close_to_tell": 4}, "mean_difference": 0.0125, "mean_absolute_difference_as_percent_of_the_mean_size": 0.4, "mean_absolute_difference_in_changes_between_members_as_percent_of_their_mean_size": null}, "r²SCAN-D4 against ωB97M-V": {"on_each_member's_sign": {"agree": 4, "disagree": 0}, "on_each_pair's_order": {"agree": 2, "disagree": 0, "too_close_to_tell": 4}, "mean_difference": -0.145, "mean_absolute_difference_as_percent_of_the_mean_size": 4.8, "mean_absolute_difference_in_changes_between_members_as_percent_of_their_mean_size": null}, "B2GP-PLYP-D3(BJ) against ωB97M-V": {"on_each_member's_sign": {"agree": 4, "disagree": 0}, "on_each_pair's_order": {"agree": 2, "disagree": 0, "too_close_to_tell": 4}, "mean_difference": 0.0625, "mean_absolute_difference_as_percent_of_the_mean_size": 2.1, "mean_absolute_difference_in_changes_between_members_as_percent_of_their_mean_size": null}, "CCSD(T) against ωB97M-V": {"on_each_member's_sign": {"agree": 3, "disagree": 0}, "on_each_pair's_order": {"agree": 1, "disagree": 0, "too_close_to_tell": 2}, "mean_difference": 0.05, "mean_absolute_difference_as_percent_of_the_mean_size": 1.7, "mean_absolute_difference_in_changes_between_members_as_percent_of_their_mean_size": null}}}, {"quantity": "the threshold at 0 K of dissociative ionisation, in eV", "methods_and_checks": ["A threshold is the least energy that an electron has to bring for the parts at rest, with no barrier or resonance calculated, and a negative one means that the step gives out energy. Single points in PySCF, in a triple-zeta basis with diffuse functions (quadruple zeta for CCSD(T)), on ωB97X-D3(BJ) structures, with a shared spin–orbit shift and, unless the value is vertical, zero-point energy. A member may never have been made. Each ion has the lowest form that any start reached. Other isomers weren't searched for, and may lie lower. The check that follows covers only the members that are marked as within it. On 16 measured thresholds of dissociative ionisation (of halomethanes, three hydrides and three carbonyls), ωB97M-V is off by a mean of 0.25 eV (2.1%), which passes the limit of 3% that was set beforehand, as do its trends."], "members": [{"member": "e⁻ + SnEt4 → SnEt3⁺ + C2H5 + 2 e⁻", "ωB97M-V": 8.88, "PBE0-D3(BJ)": 8.72, "r²SCAN-D4": 8.61, "B2GP-PLYP-D3(BJ)": 8.81, "CCSD(T)": 8.98}, {"member": "e⁻ + SnEt3Cl → SnEt2Cl⁺ + C2H5 + 2 e⁻", "ωB97M-V": 9.5, "PBE0-D3(BJ)": 9.34, "r²SCAN-D4": 9.2, "B2GP-PLYP-D3(BJ)": 9.43}, {"member": "e⁻ + SnEt2Cl2 → SnEtCl2⁺ + C2H5 + 2 e⁻", "ωB97M-V": 10.37, "PBE0-D3(BJ)": 10.22, "r²SCAN-D4": 10.09, "B2GP-PLYP-D3(BJ)": 10.31, "CCSD(T)": 10.45}, {"member": "e⁻ + SnEtCl3 → SnCl3⁺ + C2H5 + 2 e⁻", "ωB97M-V": 11.45, "PBE0-D3(BJ)": 11.35, "r²SCAN-D4": 11.23, "B2GP-PLYP-D3(BJ)": 11.44, "CCSD(T)": 11.5}], "agreement": {"margin": 0.05, "all methods": {"on_each_member's_sign": {"agree": 4, "disagree": 0}, "on_each_pair's_order": {"agree": 6, "disagree": 0}}, "PBE0-D3(BJ) against ωB97M-V": {"on_each_member's_sign": {"agree": 4, "disagree": 0}, "on_each_pair's_order": {"agree": 6, "disagree": 0}, "mean_difference": -0.142, "mean_absolute_difference_as_percent_of_the_mean_size": 1.4, "mean_absolute_difference_in_changes_between_members_as_percent_of_their_mean_size": 2.2}, "r²SCAN-D4 against ωB97M-V": {"on_each_member's_sign": {"agree": 4, "disagree": 0}, "on_each_pair's_order": {"agree": 6, "disagree": 0}, "mean_difference": -0.268, "mean_absolute_difference_as_percent_of_the_mean_size": 2.7, "mean_absolute_difference_in_changes_between_members_as_percent_of_their_mean_size": 2.9}, "B2GP-PLYP-D3(BJ) against ωB97M-V": {"on_each_member's_sign": {"agree": 4, "disagree": 0}, "on_each_pair's_order": {"agree": 6, "disagree": 0}, "mean_difference": -0.0525, "mean_absolute_difference_as_percent_of_the_mean_size": 0.5, "mean_absolute_difference_in_changes_between_members_as_percent_of_their_mean_size": 2.2}, "CCSD(T) against ωB97M-V": {"on_each_member's_sign": {"agree": 3, "disagree": 0}, "on_each_pair's_order": {"agree": 3, "disagree": 0}, "mean_difference": 0.0767, "mean_absolute_difference_as_percent_of_the_mean_size": 0.7, "mean_absolute_difference_in_changes_between_members_as_percent_of_their_mean_size": 1.9}}}, {"quantity": "the threshold at 0 K of dissociative attachment, with the electron on what remains, in eV", "methods_and_checks": ["A threshold is the least energy that an electron has to bring for the parts at rest, with no barrier or resonance calculated, and a negative one means that the step gives out energy. Single points in PySCF, in a triple-zeta basis with diffuse functions (quadruple zeta for CCSD(T)), on ωB97X-D3(BJ) structures, with a shared spin–orbit shift and, unless the value is vertical, zero-point energy. A member may never have been made. Each ion has the lowest form that any start reached. Other isomers weren't searched for, and may lie lower. Thresholds of attachment aren't checked against measurements."], "members": [{"member": "e⁻ + SnEt4 → SnEt3⁻ + C2H5", "ωB97M-V": 1.15, "PBE0-D3(BJ)": 1.13, "r²SCAN-D4": 0.87, "B2GP-PLYP-D3(BJ)": 1.13, "CCSD(T)": 1.14}, {"member": "e⁻ + SnEt3Cl → SnEt2Cl⁻ + C2H5", "ωB97M-V": 0.44, "PBE0-D3(BJ)": 0.44, "r²SCAN-D4": 0.21, "B2GP-PLYP-D3(BJ)": 0.42}, {"member": "e⁻ + SnEt2Cl2 → SnEtCl2⁻ + C2H5", "ωB97M-V": -0.37, "PBE0-D3(BJ)": -0.38, "r²SCAN-D4": -0.57, "B2GP-PLYP-D3(BJ)": -0.4, "CCSD(T)": -0.33}, {"member": "e⁻ + SnEtCl3 → SnCl3⁻ + C2H5", "ωB97M-V": -1.32, "PBE0-D3(BJ)": -1.34, "r²SCAN-D4": -1.52, "B2GP-PLYP-D3(BJ)": -1.37, "CCSD(T)": -1.27}], "agreement": {"margin": 0.05, "all methods": {"on_each_member's_sign": {"agree": 4, "disagree": 0}, "on_each_pair's_order": {"agree": 6, "disagree": 0}}, "PBE0-D3(BJ) against ωB97M-V": {"on_each_member's_sign": {"agree": 4, "disagree": 0}, "on_each_pair's_order": {"agree": 6, "disagree": 0}, "mean_difference": -0.0125, "mean_absolute_difference_as_percent_of_the_mean_size": 1.5, "mean_absolute_difference_in_changes_between_members_as_percent_of_their_mean_size": 0.9}, "r²SCAN-D4 against ωB97M-V": {"on_each_member's_sign": {"agree": 4, "disagree": 0}, "on_each_pair's_order": {"agree": 6, "disagree": 0}, "mean_difference": -0.227, "mean_absolute_difference_as_percent_of_the_mean_size": 27.7, "mean_absolute_difference_in_changes_between_members_as_percent_of_their_mean_size": 3.3}, "B2GP-PLYP-D3(BJ) against ωB97M-V": {"on_each_member's_sign": {"agree": 4, "disagree": 0}, "on_each_pair's_order": {"agree": 6, "disagree": 0}, "mean_difference": -0.03, "mean_absolute_difference_as_percent_of_the_mean_size": 3.7, "mean_absolute_difference_in_changes_between_members_as_percent_of_their_mean_size": 1.2}, "CCSD(T) against ωB97M-V": {"on_each_member's_sign": {"agree": 3, "disagree": 0}, "on_each_pair's_order": {"agree": 3, "disagree": 0}, "mean_difference": 0.0267, "mean_absolute_difference_as_percent_of_the_mean_size": 3.5, "mean_absolute_difference_in_changes_between_members_as_percent_of_their_mean_size": 2.4}}}]}